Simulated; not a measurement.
{"formula": "Gd2CuO4", "space_group": "I4/mmm", "property": "a calculation that gave no result", "of": {"calculation": "a core-hole calculation", "settings": {"element": "Gd", "functional": "hse06"}}, "method": {"name": "a core-hole calculation in HSE06, for the crystal as relaxed in r²SCAN", "program": "dft"}, "notes": ["The remaining notes are on the crystal's structure and ground state.", "r²SCAN can choose the wrong magnetic order, or give one to a crystal that really has none."], "caution": "The crystal's structure or ground state is in some doubt; see the notes after the results.", "structure": {"cell": {"a": 3.88, "c": 11.863}, "sites": [["Gd", "4e", 0, 0, 0.35], ["Cu", "2a", 0, 0, 0], ["O", "4c", 0, 0.5, 0], ["O", "4d", 0, 0.5, 0.25]], "relaxed_in": "r²SCAN", "starting_structure": "a calculated one from the Materials Project"}, "ground_state": {"method": "r²SCAN", "program": "dft", "energy_above_hull_meV_per_atom": 3, "magnetic_order": "antiferromagnetic"}, "notes_on_the_results": {"notes": ["The DFT code gave no binding energy, since with the hole the supercell's moments or occupations changed by more than it allows for a hole.", "The remaining notes are on the crystal's structure and ground state.", "Without a U, the gap in r²SCAN of a compound with moments on an open d shell can be several times too narrow."]}, "run_times": {"this_calculation": ["HSE06 single point (14 atoms, 48 k-points, spin-polarised): 27 s on 16 vCPUs (AMD EPYC).", "PBEsol+U DFPT permittivity and Born charges with their ground state (14 atoms, 200 k-points, 800-point k-mesh for the field's response in a reduced basis, spin-polarised): 7.3 min on 16 vCPUs (AMD EPYC).", "pydefect, image-charge correction: 2 s on 4 vCPUs (Intel Xeon).", "HSE06 ΔSCF core-level binding energy from a ground state and a core-hole run, with its final state rejected (56 atoms, 12 k-points, spin-polarised): 2.1 h on 32 vCPUs (AMD EPYC).", "Together these used 70 vCPU-hours."]}}